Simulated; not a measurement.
{"material": "amorphous Si₈₉Mg₁₁ oxide", "nominal_atomic_percent": {"Mg": 3.81, "O": 65.4, "Si": 30.8}, "how_its_cells_were_made": "The learned potential PET-MAD-S 1.6 cooled 6 melts of about 101 atoms (starting temperature 4300 to 4500 K) at 95 to 99 K/ps, with its pressure corrected to DFT's, to 45% of their starting temperature, and then to 300 K in a few ps. VASP, in r²SCAN+rVV10 without spin, then relaxed each glass's atoms and volume at 0 K. Springs kept the hot anions from pairing. So fast a quench leaves more disorder than a real glass has, and the composition may really crystallise or unmix.", "cells": 6, "density": {"method": "The volume that VASP's r²SCAN+rVV10 gave after the learned potential's quench.", "known_error": "It was 4% from the measured density (root mean square) in 45 oxide glasses and dense films.", "g_per_cm3": 2.31}, "thermal_conductivity": {"method": "Calculated by the harmonic theory of Allen and Feldman, in r²SCAN+rVV10 without spin, by our plane-wave PAW DFT code. That relaxed each cell's atoms again at its volume, to 0.003 eV/Å, and found its force constants by perturbation theory, at 500 eV and Γ. They were interpolated to 4×4×4 wavevectors, with the long-ranged forces of the Born charges. A mode's diffusivity sums its couplings to the others by the heat flux, and we gave that sum's delta function a Gaussian's standard deviation of 1.4 to 1.5 meV, which is four spacings of the lower half of the modes. The modes have Bose–Einstein statistics, and the structure is frozen at every temperature. Anharmonicity, the long free paths of sound waves, any electrons' heat and a film's interfaces are left out.", "known_error": "It usually reads low, and it failed its check on films. For about 55 bulk oxide glasses at room temperature, it gave a median 0.8 of the measured value, and 0.65 to 1.1 for eight in ten. About a quarter of those were measured as diffusivities, which we multiplied by our own heat capacities. For 19 oxide and nitride films the median was 0.8 too, but that range was 0.5 to 1.6, and it predicted the changes between one laboratory's films no better than assuming none. In–Zn and In–Ga–Zn oxides read 0.45 to 0.75, and no oxide of Hf or Zr could be checked. Other temperatures are nearly unchecked, and the cold values can be much lower still, as Si₃N₄'s was at 100 K.", "numerical_tests": "In tests on three to fourteen oxide cells each, other k-points, a higher cutoff or HSE06 moved the value at 300 K by under 2%. Twice the atoms moved Al₂O₃'s by 2%, and SiO₂'s by −1 ± 8%. VASP's force constants, with our own sum, agreed within 3% in two cells.", "cautions": ["Some of these results are doubtful; see the notes after them."], "at_300_k_w_per_m_k": 0.97, "its_standard_error_over_the_cells": 0.01, "by_cell_at_300_k_w_per_m_k": {"1": 0.925, "2": 0.979, "3": 0.966, "4": 0.956, "5": 1.01, "6": 0.989}, "thermal_diffusivity_at_300_k_mm2_per_s": 0.56, "by_temperature_w_per_m_k": {"100 K": 0.48, "150 K": 0.671, "200 K": 0.803, "250 K": 0.899, "300 K": 0.97, "400 K": 1.07, "500 K": 1.13, "600 K": 1.17}, "notes_on_the_results": {"cautions": ["In cell 2, some interpolated modes away from Γ are imaginary, and are left out."]}}, "minimum_thermal_conductivity": {"method": "Cahill and Pohl's formula, for comparison, with the speeds of sound from Voigt's averages of VASP's r²SCAN+rVV10 elastic constants. For those a learned potential proposed how the ions follow a strain.", "known_error": "For about 75 oxides and nitrides, the value at 300 K was a median 1.0 times the measured one, and 0.7 to 1.6 for eight in ten. Such cells' Young's moduli average about a fifth under the measured ones, so the speeds are probably a tenth low.", "longitudinal_and_transverse_speeds_km_per_s": [5.92, 3.58], "at_300_k_w_per_m_k": 1.1, "at_high_temperature_w_per_m_k": 1.2}, "thermodynamics": {"method": "Our harmonic sums over the same r²SCAN+rVV10 modes of our DFT code, at constant volume.", "known_error": "They weren't checked against measurements. They leave out anharmonicity, expansion, the glass transition and the configurational entropy.", "heat_capacity_j_per_g_k": {"100 K": 0.267, "150 K": 0.421, "200 K": 0.55, "250 K": 0.658, "300 K": 0.748, "400 K": 0.886, "500 K": 0.98, "600 K": 1.04}, "vibrational_entropy_at_300_k_j_per_k_and_mole_of_atoms": 14.3, "zero_point_energy_mev_per_atom": 102.0}, "vibrations": {"method": "Our sums over the same harmonic r²SCAN+rVV10 modes and Allen–Feldman diffusivities of our DFT code, with the cells pooled. A participation ratio is 1 where all atoms share a mode's energy equally.", "known_error": "They weren't checked against measurements. In four cells of various glasses, VASP's wavenumbers agreed within about 5 cm⁻¹ (root mean square). So small a cell describes the lowest band poorly, and overstates a localised mode's participation ratio.", "columns": ["per cent of the modes", "their mean diffusivity in mm²/s", "per cent of the conductivity at 300 K", "their mean participation ratio at Γ", "per cent of the infrared intensity at Γ, by the Born charges of every cell"], "by_wavenumber_per_cm": {"0 to 100": [5.9, 1.002, 17.4, 0.49, 0.1], "100 to 200": [11.6, 0.822, 27.1, 0.49, 0.6], "200 to 300": [12.5, 0.656, 21.7, 0.46, 1.6], "300 to 400": [13.1, 0.479, 14.9, 0.48, 4.0], "400 to 500": [12.3, 0.332, 8.4, 0.46, 11.7], "500 to 600": [5.9, 0.316, 3.2, 0.4, 3.5], "600 to 700": [4.9, 0.382, 2.6, 0.36, 2.5], "700 to 800": [6.5, 0.301, 2.2, 0.29, 4.4], "800 to 900": [6.0, 0.149, 0.8, 0.21, 5.6], "900 to 1000": [2.6, 0.056, 0.1, 0.07, 9.5], "1000 to 1100": [8.6, 0.155, 0.7, 0.19, 39.3], "1100 to 1200": [7.4, 0.267, 0.7, 0.23, 14.0], "1200 to 1300": [2.6, 0.235, 0.2, 0.11, 3.2]}}, "dielectric_response": {"method": "Perturbation theory in r²SCAN+rVV10 by our DFT code, on a shifted 2×2×2 mesh, with the ions' part from the harmonic modes at Γ. One soft mode can dominate that part in a cell, so these are medians over every cell.", "known_error": "These weren't themselves checked against measurements. In 356 oxide cells both constants were a median 2% above those of a method in VASP, whose static constant erred by about 25% against measured oxides. That one was 1.6 to 1.8 times too high for five of nine films with much La or Zr, and only 0.4 to 0.6 of the four highest measured constants, those of Nb₂O₅, SrTa₂O₆, LaLuO₃ and a bismuth borate.", "electronic_dielectric_constant": 2.21, "static_dielectric_constant": 4.41, "mean_born_charges_e": {"Mg": 1.98, "O": -1.63, "Si": 3.21}}, "run_times": ["r²SCAN+rVV10 relaxation, perturbation theory with a field and Allen–Feldman sums in our DFT code, 6 runs (99 to 101 atoms): 398 to 563 s each on 16 vCPUs (AMD EPYC)."]}